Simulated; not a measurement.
{"formula": "Ba6Te3SeS2", "space_group": "C2/m", "property": "orbital make-up of the electronic states", "method": {"name": "r²SCAN+rVV10, with Löwdin's projections of the states", "program": "our DFT code", "known_error": "In our tests on 61 crystals, our DFT code and VASP agreed within 0.05 eV on a centre and 1 point on a share nine times in ten, but another choice of orbitals often changes a share by 10 to 60% of itself, and typically moves a centre by 0.1 eV, or by 0.3 for an early metal's d and 0.7 for a metal's p."}, "notes": ["Our DFT code projects the states on free atoms' orbitals, made orthogonal by Löwdin's method, and our own script averages over energy, so counts and shares are approximate.", "A shell's centre is the mean energy of the middle 80% of its filled states, over all its element's atoms, and its marks are the means around their 10% and 90% points. Its count includes its share of the bonds, so a formally empty shell has one too.", "Energies are from the valence-band top, and states are counted down to −17 eV. A shell may have gaps between its marks, so its centre is a mean and needn't be a level. Weight in a distant band can pull a mark far out, and the centre too.", "The shares of the highest filled and the lowest empty state are means over any states that are degenerate with them. Those within 0.3 eV can differ, since a flatter band nearby can outweigh that state.", "The rest of the states lies in shells that aren't named, such as most elements' outer s, or in no orbital, as between the atoms. Most metals' empty p shells aren't projected on, so their neighbours' counts and shares take in part of that weight.", "The empty d shell of Ba is projected on for the shares, and not for the counts.", "The d shell of Ba is wide enough to take in part of the neighbours' states, so its weight in the filled states can be too high.", "These states are calculated without spin–orbit coupling, which would split Ba 5p, Se 4p and Te 5p.", "The remaining notes are on the crystal's structure and ground state.", "The gap in r²SCAN+rVV10 is typically 20 to 30% too narrow, by our tests.", "With spin–orbit coupling a gap in r²SCAN+rVV10 is usually too narrow, so it needn't be nearer the real one than the gap without."], "values": {"filled_shells": {"Ba 5p": {"electrons_per_atom": 6.0, "centre_eV": -12.39, "lower_mark_eV": -12.8, "upper_mark_eV": -11.7}, "Te 5s": {"electrons_per_atom": 1.8, "centre_eV": -9.16, "lower_mark_eV": -10.3, "upper_mark_eV": -9.1}, "Te 5p": {"electrons_per_atom": 5.4, "centre_eV": -0.85, "lower_mark_eV": -1.7, "upper_mark_eV": -0.4}, "Se 4p": {"electrons_per_atom": 5.5, "centre_eV": -1.32, "lower_mark_eV": -1.9, "upper_mark_eV": -0.7}, "S 3p": {"electrons_per_atom": 5.5, "centre_eV": -1.46, "lower_mark_eV": -1.9, "upper_mark_eV": -0.9}}, "shares_within_0.3_eV_of_the_valence_band_top_percent": {"Te 5p": 74, "Ba 5d": 11, "S 3p": 6, "Se 4p": 6, "the rest": 2}, "shares_within_0.3_eV_of_the_conduction_band_bottom_percent": {"Ba 5d": 95, "Te 5p": 1, "S 3p": 1, "the rest": 3}, "shares_of_the_highest_filled_state_percent": {"Te 5p": 76, "S 3p": 10, "Se 4p": 8, "Ba 5d": 4, "the rest": 2}, "shares_of_the_lowest_empty_state_percent": {"Ba 5d": 98, "the rest": 2}}, "structure": {"cell": {"a": 8.233, "b": 14.259, "c": 8.277, "beta": 109.37}, "sites": [["Ba", "4i", 0.2376, 0, 0.729], ["Ba", "8j", 0.246, 0.3306, 0.73], ["Te", "2a", 0, 0, 0], ["Te", "4g", 0, 0.3351, 0], ["Se", "2d", 0, 0.5, 0.5], ["S", "4h", 0, 0.167, 0.5]], "relaxed_in": "r²SCAN+rVV10", "starting_structure": "a calculated one from the Alexandria database"}, "ground_state": {"method": "r²SCAN+rVV10", "program": "our DFT code", "energy_above_hull_meV_per_atom": 26, "magnetic_order": "none"}, "notes_on_the_results": {"notes": ["The highest energy at which Ba 5p holds most of the states is −12.22 eV, and the next band begins 1.20 eV above that."]}, "run_times": {"this_property": ["Our DFT code, r²SCAN+rVV10 single point with density of states, 2 runs (12 atoms, 4×4×4 k-mesh, 448-point k-mesh for the density of states): 48 s each on 16 vCPUs (AMD EPYC).", "Of these, the runs added for the analysis of the shells (methods run: r²SCAN+rVV10) used 13 vCPU-minutes.", "Of these, the runs added for the analysis of the band edges (methods run: r²SCAN+rVV10) used 13 vCPU-minutes.", "A calculation may also rest on runs that weren't added for it."]}}